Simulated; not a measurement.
{"formula": "CaCu2Al10", "space_group": "Fmmm", "property": "relaxed structure and formation energy", "method": {"name": "r²SCAN", "program": "dft", "known_error": "On alloys and other crystals with few anions or none in our tests, it missed measured formation enthalpies by 0.05 eV per atom and volumes by 1.5% on average. Its competing phases and elements may have used any of our builds. Put on one zero, their energies agreed within 0.13 meV per atom in nine of ten, but about one magnetic run in fifty ended in another state."}, "notes": ["A learned potential took the relaxation's first steps, and DFT finished it. No distortion of lower symmetry was looked for, except any that an order of spins or orbitals brings, so the crystal may be unstable against one.", "The hull is built from a list of measured and predicted phases of these elements, in the same method. Most of those were relaxed by a learned potential and then loosely by DFT, which in a few left the potential's cell as it was.", "In our tests the cohesive energies of 22 transition metals missed by 0.4 eV per atom on average, and a compound carries its elements' errors in proportion.", "The states at the Fermi level are averaged over about 0.1 eV.", "A label such as Al1 counts that element's sites, in the structure's order.", "The formation energy is relative to fcc Ca, fcc Cu and fcc Al.", "Our list of phases has no other structure of this formula, so none was compared."], "values": {"formation_energy_eV_per_atom": -0.145, "energy_above_hull_meV_per_atom": 54, "cohesive_energy_eV_per_atom": 3.67, "band_gap_eV": 0.0, "states_at_fermi_level_per_eV_per_atom": 0.33, "unenhanced_sommerfeld_coefficient_mJ_per_K2_per_mol_of_atoms": 0.78, "density_g_per_cm3": 3.38, "volume_Å3_per_atom": 16.53, "magnetic_order": "none", "dimensions_of_bonding": 3, "is_polar": false, "nearest_neighbours_Å": {"Al–Al": 2.56, "Cu–Al": 2.56, "Ca–Al": 3.24}, "neighbours": {"Ca": "16 Al (4 at 3.24, 8 at 3.31 and 4 at 3.36 Å) and 4 Cu at 3.61 Å", "Cu": "8 Al (4 at 2.56 and 4 at 2.67 Å), 2 Cu at 2.56 Å and 2 Ca at 3.61 Å [icosahedron]", "Al1": "10 Al (2 at 2.56, 4 at 2.71 and 4 at 2.91 Å) and 2 Ca at 3.36 Å [icosahedron]", "Al2": "2 Cu at 2.56 Å, 8 Al (7 at 2.70 to 2.84 and 1 at 3.22 Å) and 2 Ca at 3.31 Å [distorted icosahedron]", "Al3": "2 Cu at 2.67 Å, 11 Al at 2.70 to 3.21 Å and 1 Ca at 3.24 Å"}, "lowest_mixture_of_other_formulas": [{"formula": "CaCu2Al5", "space_group": "Immm", "share_of_atoms": 0.615, "formation_energy_eV_per_atom": -0.323, "structure_is_from": "Alexandria"}, {"formula": "Al", "share_of_atoms": 0.385}], "energy_above_that_mixture_meV_per_atom": 54}, "structure": {"cell": {"a": 5.128, "b": 12.428, "c": 13.484}, "sites": [["Ca", "4a", 0, 0, 0], ["Cu", "8d", 0.25, 0, 0.25], ["Al", "8e", 0.25, 0.25, 0], ["Al", "16m", 0, 0.1086, 0.3806], ["Al", "16m", 0, 0.1722, 0.18]], "relaxed_in": "r²SCAN", "before_relaxation": {"source": "a calculated one from the Alexandria database", "space_group": "Fmmm", "cell": {"a": 5.246, "b": 12.443, "c": 13.531}, "sites": [["Ca", "4a", 0, 0, 0], ["Cu", "8d", 0.25, 0, 0.25], ["Al", "8e", 0.25, 0.25, 0], ["Al", "16m", 0, 0.1091, 0.3813], ["Al", "16m", 0, 0.172, 0.1791]]}}, "notes_on_the_results": {"notes": ["The relaxed crystal is itself among the listed phases, one from Alexandria.", "No moments survive from a start with parallel spins."]}, "run_times": {"relaxation_and_ground_state": ["The learned potential PET-MAD, first guess at the structure, which DFT may not use (13 atoms): 12 s on 4 vCPUs (AMD EPYC).", "r²SCAN single point, 3 runs (13 atoms): from 10 s (160 k-points, light settings) to 16 s (160 k-points, spin-polarised, light settings) on 4 vCPUs (AMD EPYC), summing to 37 s.", "r²SCAN single point (13 atoms, 500 k-points): 9 s on 16 vCPUs (AMD EPYC).", "r²SCAN relaxation, 2 runs (13 atoms): 9 s (192 k-points, 7 steps) and 17 s (500 k-points, 5 steps) on 16 vCPUs (AMD EPYC).", "r²SCAN single point with band energies (13 atoms, 256 k-points, bands at 199 k-points): 10 s on 16 vCPUs (AMD EPYC).", "Together these used 15 vCPU-minutes."]}}